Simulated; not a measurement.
{"formula": "CaIrGa4", "space_group": "Cmcm", "property": "Bader charges", "method": {"name": "r²SCAN, with Bader's analysis of the density", "program": "our DFT code", "known_error": "In our tests on over 100 crystals, our DFT code's and VASP's mean charges of an element differed by 0.01 e in the median, and by about 0.3 e at most, in perchlorates, where our DFT code's match a calculation with all the electrons."}, "notes": ["Sites are numbered by element in the order of the structure's list, and are given only where an element's atoms differ by 0.05 e or more.", "A Bader charge is not an oxidation state: in a salt it's usually smaller, and in an alloy it also counts how the atoms share the space.", "Our own script averages the atoms' charges, and gives any maximum of the density on a bond between two like atoms of a non-metal or metalloid to those atoms.", "Electrons between the atoms, as in an electride, count as an atom's unless the density has a maximum there.", "The values leave out spin–orbit coupling."], "structure": {"cell": {"a": 4.198, "b": 15.645, "c": 6.679}, "sites": [["Ca", "4c", 0, 0.3746, 0.25], ["Ir", "4c", 0, 0.7212, 0.25], ["Ga", "4a", 0, 0, 0], ["Ga", "4c", 0, 0.5638, 0.25], ["Ga", "8f", 0, 0.1815, 0.0493]], "relaxed_in": "r²SCAN", "starting_structure": "a calculated one from the Alexandria database"}, "values": {"mean_charges_e": {"Ca": 1.36, "Ir": -1.52, "Ga": 0.04}, "charges_of_unlike_sites_e": {"Ga1": -0.34, "Ga2": -0.02, "Ga3": 0.26}, "mean_basin_volumes_Å3": {"Ca": 13.3, "Ir": 23.6, "Ga": 18.2}}, "ground_state": {"method": "r²SCAN", "program": "our DFT code", "energy_above_hull_meV_per_atom": 76, "magnetic_order": "none"}, "notes_on_the_results": {"notes": ["The remaining notes are on the crystal's structure and ground state.", "Another structure of this formula, one built by analogy with a form of CaIrIn₄, in space group Pmma, lies 34 meV per atom below the crystal."]}, "run_times": {"this_property": ["Our DFT code, r²SCAN single point with Bader charges (12 atoms, 384 k-points): 85 s on 4 vCPUs (Intel Xeon)."]}}